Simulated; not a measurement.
{"formula": "Cs2InAcBr6", "space_group": "P2_1/c", "property": "orbital make-up of the electronic states", "method": {"name": "r²SCAN+rVV10, with Löwdin's projections of the states", "program": "our DFT code", "known_error": "In our tests on 61 crystals, our DFT code and VASP agreed within 0.05 eV on a centre and 1 point on a share nine times in ten, but another choice of orbitals often changes a share by 10 to 60% of itself, and typically moves a centre by 0.1 eV, or by 0.3 for an early metal's d and 0.7 for a metal's p."}, "notes": ["Our DFT code projects the states on free atoms' orbitals, made orthogonal by Löwdin's method, and our own script averages over energy, so counts and shares are approximate.", "A shell's centre is the mean energy of the middle 80% of its filled states, over all its element's atoms, and its marks are the means around their 10% and 90% points. Its count includes its share of the bonds, so a formally empty shell has one too.", "Energies are from the valence-band top, and states are counted down to −12 eV, or −17 for Cs 5p, In 5s, In 5p, Ac 6d and Br 4p. A shell may have gaps between its marks, so its centre is a mean and needn't be a level. Weight in a distant band can pull a mark far out, and the centre too.", "The shares of the highest filled and the lowest empty state are means over any states that are degenerate with them. Those within 0.3 eV can differ, since a flatter band nearby can outweigh that state.", "The rest of the states lies in shells that aren't named, such as most elements' outer s, or in no orbital, as between the atoms. Most metals' empty p shells aren't projected on, so their neighbours' counts and shares take in part of that weight.", "The empty d shell of Cs isn't projected on, so the other atoms' shares take in part of that weight.", "The d shell of Ac is wide enough to take in part of the neighbours' states, so its weight in the filled states can be too high.", "The f shell of Ac is empty in the free atom, so its count is mixed in from other states, and its weight in the filled states depends much on the projection.", "These states are calculated without spin–orbit coupling, which would split Br 4p, Cs 5p and In 5p.", "The remaining notes are on the crystal's structure and ground state.", "The gap of a halide in r²SCAN+rVV10 is typically 25 to 35% too narrow, by our tests."], "structure": {"cell": {"a": 7.78, "b": 8.98, "c": 14.005, "beta": 121.44}, "sites": [["Cs", "4e", 0.2078, 0.0913, 0.7536], ["In", "2a", 0, 0, 0], ["Ac", "2d", 0.5, 0, 0.5], ["Br", "4e", 0.1297, 0.1725, 0.4548], ["Br", "4e", 0.2864, 0.7028, 0.4505], ["Br", "4e", 0.3569, 0.0277, 0.2548]], "relaxed_in": "r²SCAN+rVV10", "starting_structure": "a calculated one from the Alexandria database"}, "values": {"filled_shells": {"Cs 5p": {"electrons_per_atom": 6.0, "centre_eV": -7.7, "lower_mark_eV": -7.8, "upper_mark_eV": -7.6}, "In 5s": {"electrons_per_atom": 1.9, "centre_eV": -2.24, "lower_mark_eV": -4.3, "upper_mark_eV": -0.1}, "In 5p": {"electrons_per_atom": 0.9, "centre_eV": null, "lower_mark_eV": null, "upper_mark_eV": -2.2}, "Ac 6d": {"electrons_per_atom": 1.7, "centre_eV": null, "lower_mark_eV": null, "upper_mark_eV": -1.9}, "Ac 5f": {"electrons_per_atom": 0.4, "centre_eV": -1.99, "lower_mark_eV": -2.9, "upper_mark_eV": -1.3}, "Br 4p": {"electrons_per_atom": 5.5, "centre_eV": -2.18, "lower_mark_eV": -3.1, "upper_mark_eV": -1.6}}, "shares_within_0.3_eV_of_the_valence_band_top_percent": {"In 5s": 46, "Br 4p": 45, "Ac 6d": 3, "Ac 5f": 2, "the rest": 5}, "shares_within_0.3_eV_of_the_conduction_band_bottom_percent": {"In 5p": 47, "Ac 6d": 31, "Br 4p": 4, "Ac 5f": 1, "the rest": 17}, "shares_of_the_highest_filled_state_percent": {"Br 4p": 49, "In 5s": 45, "Ac 5f": 3, "the rest": 3}, "shares_of_the_lowest_empty_state_percent": {"In 5p": 43, "Ac 6d": 35, "Br 4p": 1, "the rest": 21}}, "ground_state": {"method": "r²SCAN+rVV10", "program": "our DFT code", "energy_above_hull_meV_per_atom": 67, "magnetic_order": "none"}, "notes_on_the_results": {"notes": ["Part of In 5p lies far down, among the s bands, which pull its lower mark down to −14.5 eV, and can pull its centre too, which comes out at −4.54 eV, so neither is given as a value.", "Part of Ac 6d lies far down, among the s bands, which pull its lower mark down to −14.4 eV, and can pull its centre too, which comes out at −4.37 eV, so neither is given as a value.", "The highest energy at which Cs 5p holds most of the states is −7.61 eV, and the next band begins 3.20 eV above that."]}, "run_times": {"this_property": ["Our DFT code, r²SCAN+rVV10 single point with density of states (20 atoms, 36 k-points, 245-point k-mesh for the density of states): 1.8 min on 16 vCPUs (Intel Xeon)."]}}